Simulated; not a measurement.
{"formula": "LaNi2Si2", "space_group": "I4/mmm", "property": "vacancy", "of": {"defect": "Si vacancy", "charge": 0}, "method": {"name": "r²SCAN supercell, relaxed in a fixed cell", "program": "dft", "known_error": "In 25 pure metals the vacancy's energy was 0.3 eV from the measured one on average and up to 1.1 eV off; no alloy or metallic compound was checked, and of magnetic compounds only two oxides, whose O vacancies were 0.3 and 0.9 eV too high."}, "notes": ["It is in a supercell of 60 atoms that repeats every 10.0 Å.", "In the compound the chemical potential of Si is at most its element's, and wherever it is lower, the vacancy costs less by as much."], "caution": "Some of these results are doubtful; see the notes after them.", "values": {"formation_energy_with_its_atom_put_in_its_element_eV": 2.19, "the_same_with_no_atom_moved_eV": 3.01, "element_as": "Si (space group Fd-3m)", "change_of_net_moment_muB": 0.0}, "structure": {"cell": {"a": 4.097, "c": 9.703}, "sites": [["La", "2a", 0, 0, 0], ["Ni", "4d", 0, 0.5, 0.25], ["Si", "4e", 0, 0, 0.3647]], "relaxed_in": "r²SCAN", "starting_structure": "a calculated one from the Materials Project"}, "ground_state": {"method": "r²SCAN", "program": "dft", "energy_above_hull_meV_per_atom": 0, "magnetic_order": "none"}, "notes_on_the_results": {"notes": ["Relaxing moves the nearest atoms: 4 Ni by 0.46 Å outwards; 1 Si by 0.18 Å outwards. The distances that shorten by 0.4 Å or more, to under 3.6 Å, are 2 La–Ni from 3.17 to 2.77 Å.", "One La lies 6.6 Å away, about as far as the supercell reaches, yet its bond to one Si, which is 4.1 Å from the defect, goes from 3.18 to 3.07 Å. So the distortion may be that of the defect and its copies together, and a lone one's may differ. A learned potential (PET-OMat) gave DFT its first guess, and found no other low minimum by pushing the atoms around this vacancy. From the undistorted crystal, DFT reached the same energy."]}, "run_times": {"this_property": ["The learned potential PET-OMat, relaxations of a supercell with a vacancy (59 atoms, 1 defect position): 55 s on 16 vCPUs (AMD EPYC).", "r²SCAN relaxation in a fixed cell, 3 runs (24 k-points): from 56 s (60 atoms, 5 steps) to 81 s (59 atoms, 7 steps) on 16 vCPUs (AMD EPYC), summing to 3.3 min.", "r²SCAN single point, 6 runs (59 atoms): from 36 s (24 k-points) to 2.6 min (150 k-points) on 16 vCPUs (AMD EPYC), summing to 9.6 min.", "r²SCAN single point, 2 runs (5 atoms): 9 s (288 k-points) and 28 s (1,800 k-points) on 4 vCPUs (AMD EPYC).", "Together these used 3.7 vCPU-hours.", "Its runs, timed or not, include those on the perfect crystal, but not any shared ones behind its element's energy."]}}